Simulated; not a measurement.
{"formula": "Zn(OH)2", "space_group": "P2_12_12_1", "property": "dielectric response", "method": {"name": "r²SCAN perturbation theory, at 0 K", "program": "dft"}, "notes": ["Harmonic stretches of bonds to H lie several per cent above the real ones.", "Any group that turns in the real crystal, and would add to the static permittivity, is held here in one orientation.", "The indices and the reflectance, at normal incidence, hold well below the gap and above the vibrations, and the polarisability is by Clausius and Mossotti's relation. A single permittivity is a mean over directions, and the single index and the reflectance follow from the mean electronic permittivity. The principal indices are listed lowest first, and the birefringence is their spread.", "Tensors have x along a and y in the plane of a and b, and a Born tensor is that of the atom at its site's listed position, with a row for each direction of the field. An element's sites are numbered in the structure's order.", "The listed frequencies are harmonic, at Γ and transverse, with each degenerate set given once. Stability away from Γ wasn't calculated.", "The static permittivity is for a cell that keeps its shape, so it leaves out any part from a piezoelectric strain.", "The remaining notes are on the crystal's structure and ground state.", "The gap in r²SCAN is typically 20 to 30% too narrow, by our tests."], "values": {"static_permittivity": 5.08, "electronic_permittivity": 2.58, "ionic_permittivity": 2.5, "refractive_index": 1.61, "principal_refractive_indices": [1.603, 1.607, 1.608], "birefringence": 0.006, "reflectance_below_the_gap": 0.054, "electronic_polarisability_Å3_per_formula_unit": 4.31, "static_permittivity_tensor": [[5.44, 0, 0], [0, 5.09, 0], [0, 0, 4.71]], "electronic_permittivity_tensor": [[2.59, 0, 0], [0, 2.58, 0], [0, 0, 2.57]], "born_charges_e": [{"site": "Zn", "mean": 1.93, "tensor": [[1.89, 0.06, 0.03], [-0.06, 1.89, -0.11], [-0.05, -0.22, 2.01]]}, {"site": "O1", "mean": -1.52, "tensor": [[-1.68, -0.04, -0.11], [-0.07, -1.32, 0.13], [-0.1, 0.07, -1.57]]}, {"site": "O2", "mean": -1.53, "tensor": [[-1.44, 0.12, 0.03], [0.11, -1.7, 0.12], [0, 0.1, -1.44]]}, {"site": "H1", "mean": 0.56, "tensor": [[0.85, 0.15, -0.51], [0.06, 0.25, -0.01], [-0.47, -0.08, 0.57]]}, {"site": "H2", "mean": 0.56, "tensor": [[0.38, -0.31, -0.17], [-0.28, 0.88, 0.42], [-0.13, 0.4, 0.42]]}], "infrared_active_frequencies_cm-1": [113, 125, 127, 136, 139, 148, 194, 210, 218, 254, 256, 270, 374, 376, 385, 407, 415, 415, 482, 484, 502, 548, 550, 558, 783, 795, 857, 934, 1015, 1026, 1075, 1108, 1119, 1146, 1147, 1166, 3245, 3297, 3311, 3331, 3354, 3381], "permittivity_that_each_adds": [0.13, 0.04, 0.0, 0.11, 0.0, 0.13, 0.16, 0.31, 0.12, 0.17, 0.11, 0.29, 0.14, 0.09, 0.0, 0.11, 0.0, 0.05, 0.06, 0.05, 0.17, 0.0, 0.0, 0.0, 0.04, 0.0, 0.01, 0.04, 0.0, 0.0, 0.03, 0.0, 0.0, 0.02, 0.0, 0.0, 0.01, 0.02, 0.04, 0.01, 0.0, 0.02], "other_optical_frequencies_cm-1": [57, 88, 152, 158, 286, 382, 393, 476, 484, 841, 923, 1075, 1162, 3245, 3365], "highest_polar_longitudinal_frequency_cm-1": 3417}, "measured": ["Measured: refractive index 1.5777 (at 589 nm, middle principal value).", "Measured: refractive index 1.578 (wülfingite, at 589 nm, middle principal value).", "Measured: refractive index 1.572 (wülfingite, at 589 nm, least principal value)."], "structure": {"cell": {"a": 4.834, "b": 5.075, "c": 8.533}, "sites": [["Zn", "4a", 0.0717, 0.1471, 0.1238], ["O", "4a", 0.1155, 0.6176, 0.5789], ["O", "4a", 0.1759, 0.8175, 0.2238], ["H", "4a", 0.0325, 0.1391, 0.8427], ["H", "4a", 0.2487, 0.68, 0.1537]], "relaxed_in": "r²SCAN", "starting_structure": "a measured one, of the deuterated compound, from the Crystallography Open Database"}, "ground_state": {"method": "r²SCAN", "program": "dft", "energy_above_hull_meV_per_atom": 0, "magnetic_order": "none"}, "notes_on_the_results": {"notes": ["Of the 2.50 that the ions add to the mean permittivity, 0.31 comes from the vibration at 210 cm⁻¹ (kinetic energy 76% O and 18% Zn) and 0.29 from that at 270 cm⁻¹ (85% O and 11% Zn). The lowest vibration that adds 0.1 or more is at 113 cm⁻¹ (61% Zn and 37% O), and adds 0.13. The polar vibrations' mean frequency, weighted by what each adds and taken over inverse squares, is 221 cm⁻¹.", "The lowest optical vibration's kinetic energy is 61% Zn and 37% O, and the highest one's 94% H."], "on_the_method": {"known_error": "In our tests against measurements, in r²SCAN, electronic permittivities of main-group and closed-shell compounds were typically 4% too high (65 crystals), and static ones under 20 were 4% off (85, mostly measured at room temperature), but no tested crystal was molecular or hydrogen-bonded."}}, "run_times": {"this_property": ["r²SCAN DFPT Γ-point phonons, permittivity and Born charges with their ground state (20 atoms, 48 k-points, further k-points of its own for the field's response): 53 s on 16 vCPUs (Intel Xeon)."]}}